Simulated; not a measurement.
{"formula": "BaTe2F10", "space_group": "C2/c", "property": "infrared spectrum", "method": {"name": "r²SCAN+rVV10, from the harmonic vibrations at Γ and the Born charges, with the response to a field in r²SCAN", "program": "dft", "known_error": "In our tests of r²SCAN on 200 measured infrared and Raman lines of 41 crystals, half of the frequencies were within 1.6% and nine in ten within 7%, soft ones worst, but no intensity was compared with a measurement."}, "notes": ["By symmetry, the optical modes are 19Ag + 20Bg, seen in Raman spectra alone; and 18Au + 18Bu, seen in infrared spectra alone.", "Only a few kinds of bond are examined in naming a mode's motion, so it may also stretch others.", "The lines are at their harmonic, transverse frequencies. Stability away from Γ wasn't calculated. Intensities are areas, averaged over directions and for a mole of the formula as it's written. A relative one has the largest as 100, and is null where symmetry forbids the line. Brackets give the direction of the field that is absorbed. Only the main shares of the kinetic energy are given.", "The values leave out spin–orbit coupling.", "The remaining notes are on the crystal's structure and ground state.", "The gap of a halide in r²SCAN+rVV10 is typically 25 to 35% too narrow, by our tests."], "caution": "Some of these results are doubtful; see the notes after them.", "values": {"infrared_active_lines": 36, "strongest_line_cm-1": 418, "its_intensity_km_per_mol": 533, "total_intensity_km_per_mol": 3946, "highest_polar_longitudinal_frequency_cm-1": 628, "lines": [{"frequency_cm-1": 32, "symmetry": "Bg", "relative_intensity": null, "raman_active": true, "kinetic_energy": "Te 44%, F 31%, Ba 25%"}, {"frequency_cm-1": 48, "symmetry": "Ag", "relative_intensity": null, "raman_active": true, "kinetic_energy": "Te 49%, F 39%", "motion": "shifts TeF₅ groups"}, {"frequency_cm-1": 59, "symmetry": "Bg", "relative_intensity": null, "raman_active": true, "kinetic_energy": "Te 49%, F 40%", "motion": "shifts TeF₅ groups"}, {"frequency_cm-1": 62, "symmetry": "Bu (⊥ b)", "relative_intensity": 0, "raman_active": false, "kinetic_energy": "F 53%, Te 42%", "motion": "shifts TeF₅ groups"}, {"frequency_cm-1": 69, "symmetry": "Ag", "relative_intensity": null, "raman_active": true, "kinetic_energy": "F 64%, Te 19%, Ba 17%"}, {"frequency_cm-1": 70, "symmetry": "Au (∥ b)", "relative_intensity": 1, "raman_active": false, "kinetic_energy": "F 67%, Te 27%", "motion": "shifts TeF₅ groups"}, {"frequency_cm-1": 74, "symmetry": "Bg", "relative_intensity": null, "raman_active": true, "kinetic_energy": "Ba 51%, Te 34%, F 15%"}, {"frequency_cm-1": 79, "symmetry": "Au (∥ b)", "relative_intensity": 2, "raman_active": false, "kinetic_energy": "F 41%, Te 38%, Ba 21%", "motion": "shifts TeF₅ groups"}, {"frequency_cm-1": 80, "symmetry": "Bu (⊥ b)", "relative_intensity": 17, "raman_active": false, "kinetic_energy": "F 56%, Ba 33%"}, {"frequency_cm-1": 81, "symmetry": "Ag", "relative_intensity": null, "raman_active": true, "kinetic_energy": "Ba 41%, F 35%, Te 24%"}, {"frequency_cm-1": 89, "symmetry": "Bg", "relative_intensity": null, "raman_active": true, "kinetic_energy": "F 74%, Ba 15%"}, {"frequency_cm-1": 93, "symmetry": "Bu (⊥ b)", "relative_intensity": 9, "raman_active": false, "kinetic_energy": "F 50%, Ba 42%"}, {"frequency_cm-1": 96, "symmetry": "Au (∥ b)", "relative_intensity": 0, "raman_active": false, "kinetic_energy": "F 53%, Te 35%"}, {"frequency_cm-1": 99, "symmetry": "Bg", "relative_intensity": null, "raman_active": true, "kinetic_energy": "F 52%, Ba 33%, Te 15%"}, {"frequency_cm-1": 99, "symmetry": "Au (∥ b)", "relative_intensity": 5, "raman_active": false, "kinetic_energy": "F 77%", "motion": "turns TeF₅ groups"}, {"frequency_cm-1": 101, "symmetry": "Ag", "relative_intensity": null, "raman_active": true, "kinetic_energy": "F 67%, Te 23%"}, {"frequency_cm-1": 103, "symmetry": "Bu (⊥ b)", "relative_intensity": 4, "raman_active": false, "kinetic_energy": "F 58%, Ba 24%, Te 18%", "motion": "turns TeF₅ groups"}, {"frequency_cm-1": 112, "symmetry": "Ag", "relative_intensity": null, "raman_active": true, "kinetic_energy": "Te 49%, F 47%", "motion": "shifts TeF₅ groups"}, {"frequency_cm-1": 118, "symmetry": "Bg", "relative_intensity": null, "raman_active": true, "kinetic_energy": "F 70%, Ba 19%", "motion": "turns TeF₅ groups"}, {"frequency_cm-1": 119, "symmetry": "Ag", "relative_intensity": null, "raman_active": true, "kinetic_energy": "F 74%, Te 16%", "motion": "turns TeF₅ groups"}, {"frequency_cm-1": 127, "symmetry": "Au (∥ b)", "relative_intensity": 8, "raman_active": false, "kinetic_energy": "F 85%", "motion": "turns TeF₅ groups"}, {"frequency_cm-1": 130, "symmetry": "Bu (⊥ b)", "relative_intensity": 9, "raman_active": false, "kinetic_energy": "F 71%, Ba 26%", "motion": "turns TeF₅ groups"}, {"frequency_cm-1": 130, "symmetry": "Bg", "relative_intensity": null, "raman_active": true, "kinetic_energy": "F 83%", "motion": "turns TeF₅ groups"}, {"frequency_cm-1": 132, "symmetry": "Ag", "relative_intensity": null, "raman_active": true, "kinetic_energy": "F 93%", "motion": "turns TeF₅ groups"}, {"frequency_cm-1": 135, "symmetry": "Au (∥ b)", "relative_intensity": 0, "raman_active": false, "kinetic_energy": "F 55%, Te 33%", "motion": "turns TeF₅ groups"}, {"frequency_cm-1": 141, "symmetry": "Bg", "relative_intensity": null, "raman_active": true, "kinetic_energy": "F 49%, Te 26%, Ba 26%"}, {"frequency_cm-1": 151, "symmetry": "Bu (⊥ b)", "relative_intensity": 3, "raman_active": false, "kinetic_energy": "F 69%, Ba 20%", "motion": "turns TeF₅ groups"}, {"frequency_cm-1": 166, "symmetry": "Bg", "relative_intensity": null, "raman_active": true, "kinetic_energy": "F 95%", "motion": "bends TeF₅ groups"}, {"frequency_cm-1": 168, "symmetry": "Ag", "relative_intensity": null, "raman_active": true, "kinetic_energy": "F 90%", "motion": "bends TeF₅ groups"}, {"frequency_cm-1": 170, "symmetry": "Au (∥ b)", "relative_intensity": 4, "raman_active": false, "kinetic_energy": "F 96%", "motion": "bends TeF₅ groups"}, {"frequency_cm-1": 170, "symmetry": "Bu (⊥ b)", "relative_intensity": 0, "raman_active": false, "kinetic_energy": "F 95%", "motion": "bends TeF₅ groups"}, {"frequency_cm-1": 180, "symmetry": "Ag", "relative_intensity": null, "raman_active": true, "kinetic_energy": "F 87%", "motion": "bends TeF₅ groups"}, {"frequency_cm-1": 198, "symmetry": "Bu (⊥ b)", "relative_intensity": 1, "raman_active": false, "kinetic_energy": "F 90%", "motion": "bends TeF₅ groups"}, {"frequency_cm-1": 206, "symmetry": "Bg", "relative_intensity": null, "raman_active": true, "kinetic_energy": "F 97%", "motion": "bends TeF₅ groups"}, {"frequency_cm-1": 207, "symmetry": "Au (∥ b)", "relative_intensity": 1, "raman_active": false, "kinetic_energy": "F 91%", "motion": "bends TeF₅ groups"}, {"frequency_cm-1": 220, "symmetry": "Au (∥ b)", "relative_intensity": 0, "raman_active": false, "kinetic_energy": "F 99%", "motion": "bends TeF₅ groups"}, {"frequency_cm-1": 222, "symmetry": "Ag", "relative_intensity": null, "raman_active": true, "kinetic_energy": "F 99%", "motion": "bends TeF₅ groups"}, {"frequency_cm-1": 227, "symmetry": "Bu (⊥ b)", "relative_intensity": 4, "raman_active": false, "kinetic_energy": "F 99%", "motion": "bends TeF₅ groups"}, {"frequency_cm-1": 233, "symmetry": "Bg", "relative_intensity": null, "raman_active": true, "kinetic_energy": "F 99%", "motion": "bends TeF₅ groups"}, {"frequency_cm-1": 235, "symmetry": "Au (∥ b)", "relative_intensity": 2, "raman_active": false, "kinetic_energy": "F 95%", "motion": "bends TeF₅ groups"}, {"frequency_cm-1": 245, "symmetry": "Bg", "relative_intensity": null, "raman_active": true, "kinetic_energy": "F 99%", "motion": "bends TeF₅ groups"}, {"frequency_cm-1": 253, "symmetry": "Bu (⊥ b)", "relative_intensity": 21, "raman_active": false, "kinetic_energy": "F 84%, Te 16%", "motion": "bends TeF₅ groups"}, {"frequency_cm-1": 256, "symmetry": "Ag", "relative_intensity": null, "raman_active": true, "kinetic_energy": "F 98%", "motion": "bends TeF₅ groups"}, {"frequency_cm-1": 275, "symmetry": "Bu (⊥ b)", "relative_intensity": 15, "raman_active": false, "kinetic_energy": "F 80%, Te 19%", "motion": "bends TeF₅ groups"}, {"frequency_cm-1": 277, "symmetry": "Ag", "relative_intensity": null, "raman_active": true, "kinetic_energy": "F 77%, Te 23%", "motion": "bends TeF₅ groups"}, {"frequency_cm-1": 279, "symmetry": "Au (∥ b)", "relative_intensity": 14, "raman_active": false, "kinetic_energy": "F 76%, Te 24%", "motion": "bends TeF₅ groups"}, {"frequency_cm-1": 285, "symmetry": "Bg", "relative_intensity": null, "raman_active": true, "kinetic_energy": "F 71%, Te 27%", "motion": "bends TeF₅ groups"}, {"frequency_cm-1": 333, "symmetry": "Au (∥ b)", "relative_intensity": 40, "raman_active": false, "kinetic_energy": "F 87%", "motion": "bends TeF₅ groups"}, {"frequency_cm-1": 333, "symmetry": "Bu (⊥ b)", "relative_intensity": 22, "raman_active": false, "kinetic_energy": "F 86%", "motion": "bends TeF₅ groups"}, {"frequency_cm-1": 342, "symmetry": "Ag", "relative_intensity": null, "raman_active": true, "kinetic_energy": "F 86%", "motion": "bends TeF₅ groups"}, {"frequency_cm-1": 342, "symmetry": "Bu (⊥ b)", "relative_intensity": 86, "raman_active": false, "kinetic_energy": "F 83%, Te 17%", "motion": "bends TeF₅ groups"}, {"frequency_cm-1": 346, "symmetry": "Bg", "relative_intensity": null, "raman_active": true, "kinetic_energy": "F 85%, Te 15%", "motion": "bends TeF₅ groups"}, {"frequency_cm-1": 350, "symmetry": "Bg", "relative_intensity": null, "raman_active": true, "kinetic_energy": "F 89%", "motion": "bends TeF₅ groups"}, {"frequency_cm-1": 359, "symmetry": "Ag", "relative_intensity": null, "raman_active": true, "kinetic_energy": "F 92%", "motion": "bends TeF₅ groups"}, {"frequency_cm-1": 362, "symmetry": "Au (∥ b)", "relative_intensity": 3, "raman_active": false, "kinetic_energy": "F 95%", "motion": "bends TeF₅ groups"}, {"frequency_cm-1": 397, "symmetry": "Bu (⊥ b)", "relative_intensity": 82, "raman_active": false, "kinetic_energy": "F 93%", "motion": "stretches Te–F antisymmetrically"}, {"frequency_cm-1": 401, "symmetry": "Bg", "relative_intensity": null, "raman_active": true, "kinetic_energy": "F 91%", "motion": "stretches Te–F antisymmetrically"}, {"frequency_cm-1": 418, "symmetry": "Bu (⊥ b)", "relative_intensity": 90, "raman_active": false, "kinetic_energy": "F 88%", "motion": "stretches Te–F antisymmetrically"}, {"frequency_cm-1": 418, "symmetry": "Au (∥ b)", "relative_intensity": 100, "raman_active": false, "kinetic_energy": "F 90%", "motion": "stretches Te–F antisymmetrically"}, {"frequency_cm-1": 426, "symmetry": "Ag", "relative_intensity": null, "raman_active": true, "kinetic_energy": "F 89%", "motion": "stretches Te–F antisymmetrically"}, {"frequency_cm-1": 435, "symmetry": "Bg", "relative_intensity": null, "raman_active": true, "kinetic_energy": "F 90%", "motion": "stretches Te–F antisymmetrically"}, {"frequency_cm-1": 448, "symmetry": "Ag", "relative_intensity": null, "raman_active": true, "kinetic_energy": "F 95%", "motion": "stretches Te–F antisymmetrically"}, {"frequency_cm-1": 481, "symmetry": "Au (∥ b)", "relative_intensity": 5, "raman_active": false, "kinetic_energy": "F 99%", "motion": "stretches Te–F antisymmetrically"}, {"frequency_cm-1": 492, "symmetry": "Ag", "relative_intensity": null, "raman_active": true, "kinetic_energy": "F 95%", "motion": "stretches Te–F antisymmetrically"}, {"frequency_cm-1": 495, "symmetry": "Bg", "relative_intensity": null, "raman_active": true, "kinetic_energy": "F 91%", "motion": "stretches Te–F antisymmetrically"}, {"frequency_cm-1": 496, "symmetry": "Bu (⊥ b)", "relative_intensity": 18, "raman_active": false, "kinetic_energy": "F 95%", "motion": "stretches Te–F antisymmetrically"}, {"frequency_cm-1": 500, "symmetry": "Bu (⊥ b)", "relative_intensity": 55, "raman_active": false, "kinetic_energy": "F 95%", "motion": "stretches Te–F antisymmetrically"}, {"frequency_cm-1": 504, "symmetry": "Au (∥ b)", "relative_intensity": 59, "raman_active": false, "kinetic_energy": "F 95%", "motion": "stretches Te–F antisymmetrically"}, {"frequency_cm-1": 513, "symmetry": "Ag", "relative_intensity": null, "raman_active": true, "kinetic_energy": "F 86%", "motion": "stretches Te–F antisymmetrically"}, {"frequency_cm-1": 522, "symmetry": "Bg", "relative_intensity": null, "raman_active": true, "kinetic_energy": "F 92%", "motion": "stretches Te–F antisymmetrically"}, {"frequency_cm-1": 543, "symmetry": "Au (∥ b)", "relative_intensity": 2, "raman_active": false, "kinetic_energy": "F 77%, Te 23%", "motion": "stretches Te–F antisymmetrically"}, {"frequency_cm-1": 583, "symmetry": "Au (∥ b)", "relative_intensity": 4, "raman_active": false, "kinetic_energy": "F 89%", "motion": "stretches Te–F"}, {"frequency_cm-1": 591, "symmetry": "Bu (⊥ b)", "relative_intensity": 51, "raman_active": false, "kinetic_energy": "F 90%", "motion": "stretches Te–F symmetrically"}, {"frequency_cm-1": 607, "symmetry": "Ag", "relative_intensity": null, "raman_active": true, "kinetic_energy": "F 86%", "motion": "stretches Te–F"}, {"frequency_cm-1": 614, "symmetry": "Bg", "relative_intensity": null, "raman_active": true, "kinetic_energy": "F 87%", "motion": "stretches Te–F"}]}, "structure": {"cell": {"a": 17.112, "b": 4.816, "c": 9.992, "beta": 111.54}, "sites": [["Ba", "4e", 0, 0.04, 0.25], ["Te", "8f", 0.1606, 0.452, 0.5642], ["F", "8f", 0.061, 0.2538, 0.555], ["F", "8f", 0.0737, 0.4389, 0.8695], ["F", "8f", 0.1094, 0.2747, 0.1522], ["F", "8f", 0.1676, 0.0968, 0.4625], ["F", "8f", 0.2024, 0.2612, 0.7485]], "relaxed_in": "r²SCAN+rVV10", "starting_structure": "a calculated one from the Materials Project"}, "ground_state": {"method": "r²SCAN+rVV10", "program": "dft", "energy_above_hull_meV_per_atom": 0, "magnetic_order": "none"}, "notes_on_the_results": {"notes": ["The second strongest line, at 418 cm⁻¹, is 90% as strong as the strongest, so a small error could make them change places.", "The Born charges, as means over directions and each element's atoms, are 2.86 for Ba, 4.34 for Te and −1.15 for F. A line's dipole needn't follow from the mean Born charges, since their principal values run from 3.38 to 4.94 for Te and from −2.39 to −0.52 for F."]}, "run_times": {"this_property": ["r²SCAN+rVV10 finite-difference Γ-point phonons with their ground state (26 atoms, 30 k-points): 3.6 min on 16 vCPUs (AMD EPYC).", "r²SCAN DFPT permittivity and Born charges with their ground state (26 atoms, 30 k-points, further k-points of its own for the field's response): 19 s on 16 vCPUs (AMD EPYC).", "Together these used 63 vCPU-minutes."]}}